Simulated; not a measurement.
{"formula": "LiB13C2", "space_group": "Imma", "property": "phonon spectrum", "method": {"name": "harmonic phonons by finite displacements in r²SCAN", "program": "The DFT code for the forces and phonopy 4.13 for the interpolation, with our own scripts for the force constants and sums", "known_error": "In our tests of r²SCAN on insulators without moments, the highest optical frequency at Γ, without any longitudinal shift, was typically 1.3% from the measured one (91 crystals) and the entropy at 298 K 1.2% (62), with nine in ten within about 6 and 4%, but one soft polar mode was 30% too low."}, "notes": ["The force constants are from frozen waves at 5 distinct wavevectors, on a superlattice that is at least 11 Å across.", "The LO–TO splitting is from Born charges and ε∞ found by perturbation theory with r²SCAN.", "The optical frequencies at Γ are without the shift of the longitudinal modes.", "The sums over the modes are given whether or not the crystal survives to each temperature, and leave out anharmonicity and thermal expansion.", "An instability between the calculated wavevectors could be missed, as could a weak one to a uniform strain.", "The Debye temperature is that of a Debye spectrum with the same mean frequency, and can lie far from the usual one, which rests on the sound waves.", "Wavevectors q are in the reciprocal axes of the conventional cell. After ≡ comes the shortest equivalent one.", "The remaining notes are on the crystal's structure and ground state.", "The gap in r²SCAN is typically 20 to 30% too narrow, by our tests."], "caution": "Some of these results are doubtful; see the notes after them.", "values": {"has_imaginary_modes": false, "highest_frequency_cm-1": 1720, "optical_frequencies_at_gamma_cm-1": [79, 220, 232, 247, 252, 273, 354, 362, 362, 364, 383, 406, 420, 428, 453, 457, 465, 475, 512, 528, 539, 544, 545, 552, 569, 572, 572, 575, 580, 600, 602, 608, 612, 617, 619, 635, 635, 652, 659, 668, 672, 715, 716, 718, 720, 721, 724, 731, 741, 745, 754, 755, 757, 759, 759, 772, 777, 781, 785, 787, 813, 814, 840, 843, 859, 865, 866, 868, 871, 880, 884, 937, 947, 950, 960, 978, 982, 992, 994, 998, 1001, 1015, 1015, 1029, 1030, 1031, 1056, 1060, 1085, 1163, 1178, 1670, 1675], "highest_longitudinal_frequency_at_gamma_cm-1": 1720, "frequencies_at_zone_boundary_cm-1": {"q = (0, 1/2, 1/2)": [77, 179, 208, 213, 220, 221, 235, 264, 274, 290, 320, 327, 408, 410, 415, 417, 427, 429, 443, 461, 462, 467, 470, 504, 535, 545, 571, 572, 574, 582, 584, 584, 600, 608, 612, 628, 639, 639, 643, 644, 660, 669, 672, 677, 691, 691, 707, 712, 723, 727, 737, 741, 742, 750, 752, 760, 769, 773, 781, 789, 791, 796, 799, 807, 811, 819, 819, 837, 846, 855, 862, 870, 896, 899, 945, 947, 950, 963, 987, 991, 992, 994, 995, 1005, 1009, 1022, 1032, 1036, 1037, 1037, 1071, 1077, 1168, 1173, 1672, 1692], "q = (0, 0, 1) ≡ (0, 1, 0)": [78, 83, 113, 191, 233, 247, 272, 280, 280, 327, 357, 361, 379, 382, 397, 427, 435, 446, 449, 452, 468, 488, 488, 492, 531, 549, 565, 568, 569, 574, 595, 602, 611, 613, 615, 618, 620, 621, 637, 652, 662, 674, 676, 681, 684, 690, 695, 705, 709, 720, 730, 732, 744, 755, 759, 761, 762, 768, 776, 782, 787, 792, 793, 802, 820, 836, 846, 853, 854, 854, 854, 865, 886, 887, 945, 947, 955, 972, 974, 976, 989, 996, 1011, 1012, 1014, 1028, 1030, 1032, 1034, 1038, 1054, 1090, 1170, 1172, 1672, 1718], "q = (1/2, 0, 1/2)": [167, 189, 190, 236, 241, 252, 265, 267, 300, 326, 336, 360, 375, 392, 407, 418, 440, 443, 455, 500, 512, 516, 523, 526, 527, 541, 547, 548, 574, 577, 579, 583, 588, 597, 607, 613, 619, 625, 633, 644, 653, 654, 660, 683, 687, 693, 695, 717, 719, 730, 736, 746, 750, 752, 754, 758, 764, 766, 767, 771, 787, 790, 793, 794, 797, 804, 832, 835, 838, 857, 881, 882, 894, 895, 950, 953, 972, 972, 973, 975, 984, 985, 996, 999, 1005, 1007, 1024, 1041, 1051, 1061, 1071, 1096, 1162, 1176, 1675, 1676], "q = (1/2, 1/2, 0)": [189, 189, 219, 219, 248, 248, 252, 252, 308, 308, 334, 334, 395, 395, 428, 428, 432, 432, 478, 478, 484, 484, 506, 506, 541, 541, 559, 559, 576, 576, 594, 594, 608, 608, 620, 620, 636, 636, 646, 646, 656, 656, 667, 667, 679, 679, 688, 688, 718, 718, 734, 734, 745, 745, 760, 760, 768, 768, 769, 769, 790, 790, 803, 803, 815, 815, 819, 819, 845, 845, 887, 887, 890, 890, 950, 950, 968, 968, 980, 980, 985, 985, 1000, 1000, 1004, 1004, 1034, 1034, 1053, 1053, 1085, 1085, 1170, 1170, 1676, 1676]}, "dispersion_cm-1": {"(ζ, 0, 0)": {"ζ = 0": [0, 0, 0, 131, 220, 232, 247, 252, 273, 354, 362, 362, 364, 383, 406, 420, 428, "…", 1086, 1163, 1178, 1670, 1675], "ζ = 1/2*": [160, 182, 196, 237, 243, 247, 250, 281, 314, 327, 347, 357, 362, 389, 396, "…", 1094, 1163, 1176, 1671, 1682], "ζ = 1": [78, 83, 113, 191, 233, 247, 272, 280, 280, 327, 357, 361, 379, 382, 397, 427, "…", 1090, 1170, 1172, 1672, 1718]}, "(0, ζ, 0)": {"ζ = 0": [0, 0, 0, 79, 220, 232, 247, 273, 288, 354, 362, 362, 364, 383, 406, 420, 428, "…", 1085, 1163, 1178, 1670, 1720], "ζ = 1/2*": [34, 57, 88, 209, 219, 239, 249, 273, 281, 313, 337, 370, 379, 401, 415, "…", 1088, 1168, 1174, 1670, 1718], "ζ = 1": [78, 83, 113, 191, 233, 247, 272, 280, 280, 327, 357, 361, 379, 382, 397, 427, "…", 1090, 1170, 1172, 1672, 1718]}, "(0, 0, ζ)": {"ζ = 0": [0, 0, 0, 79, 220, 232, 252, 273, 284, 354, 362, 363, 364, 383, 406, 420, 428, "…", 1085, 1163, 1178, 1670, 1675], "ζ = 1/2*": [76, 90, 198, 222, 230, 233, 263, 266, 274, 279, 331, 347, 373, 406, 406, "…", 1077, 1165, 1176, 1672, 1689], "ζ = 1": [78, 83, 113, 191, 233, 247, 272, 280, 280, 327, 357, 361, 379, 382, 397, 427, "…", 1090, 1170, 1172, 1672, 1718]}}, "density_of_states": {"bin_width_cm-1": 100, "percent_of_modes": [1, 2, 7, 5, 8, 11, 14, 17, 12, 9, 10, 2, 0, 0, 0, 0, 2, 0]}, "mean_frequency_cm-1": 707, "mean_frequency_by_element_cm-1": {"Li": 233, "B": 728, "C": 807}, "debye_temperature_of_the_mean_frequency_K": 1355, "widest_gap_cm-1": 493, "branch_groups": [{"branches": 74, "range_cm-1": [0, 902], "kinetic_energy_percent": {"B": 82}}, {"branches": 18, "range_cm-1": [937, 1096], "kinetic_energy_percent": {"B": 86, "C": 14}}, {"branches": 2, "range_cm-1": [1162, 1177], "kinetic_energy_percent": {"C": 80, "B": 20}}, {"branches": 2, "range_cm-1": [1670, 1720], "kinetic_energy_percent": {"B": 64, "C": 36}}], "zero_point_energy_meV_per_atom": 131.4, "vibrational_free_energy_meV_per_atom": {"50 K": 131, "100 K": 131, "200 K": 129, "298 K": 125, "600 K": 87, "1000 K": -9}, "vibrational_entropy_J_per_K_mol_atoms": {"50 K": 0.1, "100 K": 0.7, "200 K": 3.0, "298 K": 6.5, "600 K": 17.4, "1000 K": 28.2}, "isochoric_heat_capacity_J_per_K_mol_atoms": {"50 K": 0.3, "100 K": 1.6, "200 K": 6.2, "298 K": 11.2, "600 K": 19.4, "1000 K": 22.7}, "isochoric_specific_heat_at_298_K_J_per_g_K": 1.04, "mean_on_site_force_constant_N_per_m": {"Li": 25, "B": 376, "C": 552}, "rms_displacement_along_one_axis_at_298_K_Å": null, "rms_displacement_along_one_axis_at_0_K_Å": null, "rms_displacement_by_axis_at_298_K_Å": null}, "structure": {"cell": {"a": 5.664, "b": 10.81, "c": 8.028}, "sites": [["Li", "4e", 0, 0.25, 0.1962], ["B", "4e", 0, 0.25, 0.8641], ["B", "8h", 0, 0.0738, 0.6772], ["B", "8h", 0, 0.1667, 0.4878], ["B", "16j", 0.1604, 0.0689, 0.3408], ["B", "16j", 0.2469, 0.0717, 0.9485], ["C", "8h", 0, 0.1193, 0.8704]], "relaxed_in": "r²SCAN", "starting_structure": "a calculated one from the Materials Project"}, "ground_state": {"method": "r²SCAN", "program": "dft", "energy_above_hull_meV_per_atom": 0, "magnetic_order": "none"}, "notes_on_the_results": {"notes": ["No mode is imaginary at the wavevectors that were calculated. Between them the interpolation dips to 10i cm⁻¹ in a few modes, which is probably its own error. Calculated directly at q = (0, 1/4, 0), where it gave 10i, the lowest mode is 18 cm⁻¹.", "The zone's boundary is listed only where a wave doubles the cell. The softest mode there has 99% of its kinetic energy on Li, and moves the atoms mostly along a. Li moves furthest.", "The displacements are unsettled and may be far off, and the sums at 50 to 200 K are less sure than the rest, since they rest on the longest waves, which the interpolation makes too soft.", "The dispersion's lines are in the reciprocal axes of the conventional cell, and run from Γ up to the wave that doubles the primitive cell. A point with * is interpolated, which is least sure for the lowest branches, and can make a real mode imaginary. At ζ = 0 the longitudinal modes have their shift for that direction. Here the interpolation may well make the lowest modes too soft. Only the lowest and the highest modes are listed, and … stands for the rest."]}, "run_times": {"this_property": ["r²SCAN single point, 137 runs: from 7 s (32 atoms, 64 k-points) to 2.8 min (256 atoms, 18 k-points) on 16 vCPUs, summing to 62 min.", "r²SCAN DFPT permittivity and Born charges with their ground state (32 atoms, 45 k-points, further k-points of its own for the field's response): 11 s on 16 vCPUs (AMD EPYC).", "phonopy, phonon spectrum and thermal properties from given force constants (32 atoms): 14 s on 4 vCPUs (AMD EPYC).", "phonopy, phonon density of states from given force constants (32 atoms): 6 s on 4 vCPUs (AMD EPYC).", "phonopy, phonon dispersion from given force constants (32 atoms): 3 s on 4 vCPUs (Intel Xeon).", "Together these used 17 vCPU-hours."]}}